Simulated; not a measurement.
{"step": "H in the N vacancy → the vacancy + H on a nearby anion, in a cell of charge +2", "site": "a vacancy of N", "place": "0.3 Å into the amorphous Si₃N₄ from interface 1, amorphous Si₃N₄ under amorphous Al₂O₃", "stack": "amorphous Al₂O₃ on amorphous Si₃N₄", "series": ["the reactions of one N vacancy (at N82, a vacancy of N) in a stack of amorphous Al₂O₃ on amorphous Si₃N₄, by the reagent"], "model": "The clean cell has 256 atoms and is 11.0 × 11.0 Å in the plane. It repeats 12 Å of amorphous Si₃N₄ and 11 Å of amorphous Al₂O₃, with no vacuum. The periodic stack has 12 Å of amorphous Si₃N₄ and 11 Å of amorphous Al₂O₃, with two abrupt interfaces and no hydrogen. Both glasses were melted and quenched together, with walls to keep their atoms from mixing, on the learned potential NEP89, and then annealed on the learned potential PET-MAD, while a restraint kept the layers from polarising along the normal. This one was chosen from 8 that r²SCAN relaxed, by their energies, gaps, built-in fields and odd coordinations. r²SCAN aged it by keeping whichever of 280 local disturbances lowered it, and relaxed its atoms and its period at a fixed area. It keeps a mean in-plane compression of 3 GPa, the interfaces' own included. The disorder of so small a cell leaves a built-in field of about 0.4 V/nm in the amorphous Si₃N₄ and 0.8 V/nm in the amorphous Al₂O₃, in r²SCAN. It is one model of many possible local structures. Its offsets depend much on the model, and shouldn't be taken for a real stack's. It puts Al₂O₃'s conduction edge over 1 eV under Si₃N₄'s, where this study's stacks of each on Si imply about 0.3 eV.", "method": "Plane-wave PAW DFT in our DFT code, with waves that fade out about a cutoff of 510 eV and end at 561, the one k-point (¼, ¼, ¼) and 0.01 eV of Gaussian smearing. A model of springs sketched routes for this step, with its possible partners and the sides from which they meet. A learned potential followed those, and proposed 4 routes. The meta-GGA r²SCAN took a single point at each one's top, and relaxed the ends of each, with all atoms free in a fixed lattice. It ran a climbing-image nudged elastic band of five inner images on 1 of them. That path dipped under an end, so it was run again from the dip. The screened hybrid HSE06 then relaxed that route's ends and band again. The values in the double range-separated hybrid HISS are single points on HSE06's structures. A charge's periodic images are removed by this study's own solution of Komsa and Pasquarello's model for layered dielectrics. A band edge is the bulk's in the same functional, lined up by the potential in its layer. Every functional's start, top and end were solved with a search for lower electronic states. This is one step at one site of one model, and another mechanism can be lower. The energies have no vibrations, tunnelling or temperature.", "known_errors": "Against 10 measured activation energies of H₂'s reaction with dangling bonds and of the H's loss, with zero-point terms, HSE06 was 0.35 eV off on average (16% of their size). That missed our marks, but beat predicting no change between like cases. The others' mean misses were: HISS 0.36 eV (17%), r²SCAN 0.39 eV (18%). At the Si and Ge of a channel, its barriers counted from H₂ in the gas were on average 0.33 eV too low (21%), and its energies to free an H atom 0.48 eV too high (18%). Some of the measured barriers count from H₂ dissolved in the oxide, which could move that first error by 0.1 eV (6%) either way. Those are all in Si, SiGe, SiC or SiO₂, and no other material's, passivant's or step's energy was checked. In 162 cases drawn at random, a wider search from another seed found a top over 0.1 eV lower in r²SCAN for 11, by up to 1.05 eV (65% of its barrier). In 124 cases, VASP's r²SCAN barrier on the same structures differed by 0.01 eV on average (0.9%).", "conventions": "The reaction energy is the end's less the start's. Each is this route's own local minimum, with the reactants or the products side by side, and their lowest form can lie well under it. Atoms keep their numbers in the clean stack, but for added ones and the site's own H, which follow those, and z runs across the layers. Each near atom is given in one periodic image, so a bond may cross the cell's edge. An IAO charge is an atom's charge in our DFT code's intrinsic atomic orbitals. This thin cell's gap is wider than the bulk's, so it can hold a carrier on atoms that it would leave in a thick layer.", "bonds_in_HSE06": {"broken": ["Si18–H257", "Si49–H257", "N87–Al133"], "formed": ["Si18–Si49", "N87–H257"]}, "barrier_eV": {"HSE06": 1.19, "HISS": 1.4, "r²SCAN": 1.21}, "reverse_barrier_eV": {"HSE06": 2.84, "HISS": 3.04, "r²SCAN": 2.74}, "reaction_energy_eV": {"HSE06": -1.66, "HISS": -1.64, "r²SCAN": -1.53}, "agreement_of_the_functionals": {"spread_of_the_barrier": "0.21 eV, or 18% of HSE06's barrier", "all_give_the_reaction_energy_one_sign": true}, "paths": {"HSE06": {"distance_along_it_angstrom": [0.0, 0.61, 1.42, 2.09, 2.9, 3.67, 4.31], "uncorrected_energy_eV": [0.0, 0.16, 1.19, 0.02, -0.76, -1.43, -1.64], "lengths_angstrom": {"Si18–Si49": [3.04, 2.97, 2.68, 2.47, 2.41, 2.4, 2.4], "Si18–H257": [1.7, 1.75, 1.96, 2.22, 2.41, 2.81, 3.22], "Si49–H257": [1.52, 1.52, 1.81, 2.36, 3.0, 3.58, 3.93], "N87–Al133": [2.05, 2.05, 2.07, 2.09, 2.21, 2.52, 2.69], "N87–H257": [2.8, 2.41, 1.53, 1.03, 1.02, 1.02, 1.03], "N115–H257": [2.45, 2.39, 2.3, 2.18, 2.03, 2.34, 2.77]}}, "r²SCAN": {"distance_along_it_angstrom": [0.0, 0.68, 1.41, 2.13, 2.84, 3.64, 4.29], "uncorrected_energy_eV": [0.0, 0.24, 1.22, 0.11, -0.57, -1.29, -1.5], "lengths_angstrom": {"Si18–Si49": [3.04, 2.94, 2.67, 2.46, 2.41, 2.4, 2.4], "Si18–H257": [1.69, 1.75, 1.96, 2.24, 2.38, 2.81, 3.23], "Si49–H257": [1.53, 1.53, 1.83, 2.42, 2.97, 3.59, 3.95], "N87–Al133": [2.04, 2.04, 2.07, 2.09, 2.2, 2.52, 2.69], "N87–H257": [2.81, 2.33, 1.53, 1.03, 1.02, 1.02, 1.04], "N115–H257": [2.46, 2.39, 2.3, 2.17, 2.03, 2.34, 2.77]}}}, "hydrogen's_vibrations_in_r²SCAN": {"moving_atoms_with_all_others_held": ["H257"], "harmonic_modes_per_cm": {"start": [792, 1059, 2139], "top": ["1150i", 1113, 1465], "end": [850, 1205, 3038]}, "zero_point_energy_to_add_eV": {"barrier": {"H": -0.088, "D": -0.062}, "reverse_barrier": {"H": -0.156, "D": -0.11}, "reaction_energy": {"H": 0.068, "D": 0.048}}}, "rates": {"about": "Estimates as (kT/h) exp(−barrier/kT), with any zero-point term above, and with no entropy or tunnelling. They are for atoms that already lie as at that end, so the supply of a reactant isn't in them. A barrier under 0.15 eV has none, nor has a path with no top between its ends, or an end that is held or that lies over a dip. The isotope ratio is from the harmonic partition functions of the modes above. An error of 0.1 eV is a factor of 18 at 125 °C, and of 6 at 400 °C.", "forward at 125 °C": {"log10_per_second": {"HSE06": -1.0, "HISS": -3.7, "r²SCAN": -1.3}, "spread_in_decades": 2.7, "rate_over_that_with_D_for_every_moving_H": 2.3}, "forward at 400 °C": {"log10_per_second": {"HSE06": 4.9, "HISS": 3.3, "r²SCAN": 4.7}, "spread_in_decades": 1.6, "rate_over_that_with_D_for_every_moving_H": 1.8}, "reverse at 125 °C": {"log10_per_second": {"HSE06": -21.1, "HISS": -23.6, "r²SCAN": -19.8}, "spread_in_decades": 3.8, "rate_over_that_with_D_for_every_moving_H": 4.0}, "reverse at 400 °C": {"log10_per_second": {"HSE06": -6.9, "HISS": -8.4, "r²SCAN": -6.2}, "spread_in_decades": 2.2, "rate_over_that_with_D_for_every_moving_H": 2.4}}, "electrons_in_HSE06": {"gap of amorphous Si₃N₄, eV": 4.44, "start": {"iao_charges": {"H257": -0.22, "Si49": 1.44, "Si18": 1.49, "Al168": 1.37, "N115": -1.14}, "localised orbitals over the valence edge of amorphous Si₃N₄": [{"eV": 2.56, "spin": "both", "filling": 0.0, "largest_shares": {"O195": 0.12, "Al129": 0.1, "Si12": 0.06, "Si49": 0.06}}]}, "top": {"iao_charges": {"H257": 0.09, "Si49": 1.19, "Si18": 1.34, "Al168": 1.36, "N115": -1.15}, "localised orbitals over the valence edge of amorphous Si₃N₄": [{"eV": 2.33, "spin": "both", "filling": 0.0, "largest_shares": {"H257": 0.14, "Si49": 0.14, "Si18": 0.09, "O195": 0.09}}]}, "end": {"iao_charges": {"H257": 0.32, "Si49": 1.08, "Si18": 1.21, "Al168": 1.36, "N115": -1.15}, "localised orbitals over the valence edge of amorphous Si₃N₄": [{"eV": 3.62, "spin": "both", "filling": 0.0, "largest_shares": {"Si49": 0.15, "Si18": 0.1, "Al129": 0.05, "O195": 0.04}}]}}, "ends_in_HSE06": {"start": [{"atom": "H257", "bonds_angstrom": {"Si49": 1.522, "Si18": 1.704}, "bond_angles_degrees": [141.1]}, {"atom": "Si49", "bonds_angstrom": {"H257": 1.522, "N123": 1.683, "N67": 1.698, "O195": 1.782}, "bond_angles_degrees": [86.0, 105.7, 112.1, 113.7, 116.5, 119.2]}, {"atom": "Si18", "bonds_angstrom": {"N115": 1.64, "N72": 1.65, "N110": 1.653, "H257": 1.704}, "bond_angles_degrees": [94.2, 95.7, 104.6, 109.9, 121.4, 122.8]}, {"atom": "Al168", "bonds_angstrom": {"O234": 1.694, "O230": 1.723, "O221": 1.766, "O195": 2.014}, "bond_angles_degrees": [93.9, 102.9, 103.8, 114.4, 119.7, 122.7]}, {"atom": "N115", "bonds_angstrom": {"Si18": 1.64, "Si11": 1.694, "Al149": 1.793}, "bond_angles_degrees": [111.0, 119.6, 128.6]}], "end": [{"atom": "H257", "bonds_angstrom": {"N87": 1.033}}, {"atom": "Si49", "bonds_angstrom": {"N123": 1.722, "N67": 1.787, "O195": 1.884, "Si18": 2.401}, "bond_angles_degrees": [102.9, 103.4, 106.9, 108.4, 112.7, 122.5]}, {"atom": "Si18", "bonds_angstrom": {"N115": 1.689, "N72": 1.695, "N110": 1.713, "Si49": 2.401}, "bond_angles_degrees": [91.2, 101.5, 114.2, 114.8, 115.4, 120.5]}, {"atom": "Al168", "bonds_angstrom": {"O234": 1.704, "O230": 1.737, "O221": 1.776, "O195": 1.922}, "bond_angles_degrees": [98.3, 103.3, 109.4, 114.3, 114.5, 116.3]}, {"atom": "N115", "bonds_angstrom": {"Si18": 1.689, "Si11": 1.693, "Al149": 1.777}, "bond_angles_degrees": [113.9, 119.0, 124.8]}]}, "near_atoms_in_HSE06_angstrom": {"start": {"H257": [0.69, -0.78, -0.41], "N87": [-0.92, 1.12, 0.9], "Si49": [-0.36, -1.74, -0.93], "Si18": [1.89, 0.3, -0.95], "Al149": [0.72, 0.86, 1.72], "Si40": [-2.01, 0.55, -0.25], "N67": [-1.83, -1.23, -0.25], "N115": [1.99, 1.1, 0.48], "O230": [-0.02, -0.72, 2.35], "N110": [1.03, 0.87, -2.24], "Al133": [-1.89, -0.23, 2.1], "N70": [-1.82, 1.12, -1.83], "O195": [0.45, -2.97, 0.07], "Si22": [-0.38, 1.88, -2.38], "Al168": [0.58, -2.29, 1.96], "N123": [-0.42, -1.95, -2.6], "N72": [3.23, -0.64, -1.16], "Al138": [-1.26, 2.32, 2.3], "O242": [0.48, 2.3, 2.79], "N71": [0.08, 3.29, -1.61], "O236": [2.06, 0.39, 3.07], "Si11": [3.22, 2.27, 0.44], "Si3": [1.73, 0.35, -3.72], "N59": [2.1, -1.33, -3.44], "Si4": [3.49, -1.55, -2.55], "N108": [2.71, 3.72, -0.35], "Si29": [4.65, -0.36, -0.18], "N125": [4.6, 1.43, -0.21], "O241": [3.24, 2.94, 2.02]}, "top, those over 0.1 Å from the start": {"H257": [0.0, 0.0, 0.0], "N87": [-0.85, 0.99, 0.8], "Si49": [-0.31, -1.54, -0.91], "Si18": [1.73, 0.2, -0.89], "Al149": [0.78, 0.8, 1.79], "Al133": [-1.86, -0.32, 2.05], "O195": [0.51, -2.86, 0.07], "N72": [3.13, -0.71, -1.1], "O241": [3.29, 2.84, 2.05]}, "end, those over 0.1 Å from the start": {"H257": [-0.41, 2.29, 0.07], "N87": [-0.79, 1.54, 0.66], "Si49": [-0.16, -1.5, -0.94], "Si18": [1.69, 0.03, -0.88], "Si40": [-1.95, 0.62, -0.3], "N67": [-1.74, -1.13, -0.2], "N115": [1.98, 0.96, 0.5], "O230": [-0.18, -0.68, 2.03], "Al133": [-2.07, -0.4, 2.03], "Al168": [0.52, -2.26, 1.86], "O236": [1.98, 0.33, 3.1], "Si11": [3.17, 2.17, 0.44], "O241": [3.24, 2.81, 2.05]}}, "run_times": ["r²SCAN relaxation in our DFT code (256 atoms): 40 s on 16 vCPUs (AMD EPYC).", "r²SCAN single point with a search for lower states in our DFT code, 4 runs (256 atoms): 75 to 248 s each on 16 vCPUs (AMD EPYC, AMD EPYC 9755, AMD EPYC 9R45, Intel Xeon).", "sketches of the reaction's routes from a model of springs: 4 s on 2 vCPUs (Intel Xeon).", "searches for saddles and their ends with a learned potential, and not DFT (256 atoms): 73 s on one shared H100.", "r²SCAN single point in our DFT code, 4 runs (256 atoms): 30 to 95 s each on 16 vCPUs (AMD EPYC, Intel Xeon).", "r²SCAN relaxation of a reaction's end in our DFT code, 10 runs (256 atoms): 46 to 201 s each on 16 vCPUs (AMD EPYC 9755, Intel Xeon, Intel Xeon 6975P-C, Intel Xeon Platinum 8488C).", "r²SCAN elastic band in our DFT code, 2 runs (256 atoms): 625 to 630 s each on 16 vCPUs (AMD EPYC, Intel Xeon).", "HSE06 relaxation in our DFT code (256 atoms): 243 s on 16 vCPUs (AMD EPYC).", "HSE06 single point with a search for lower states in our DFT code (256 atoms): 25 s on one H200.", "HSE06 relaxation of a reaction's end in our DFT code, 2 runs (256 atoms): 176 to 552 s each on 16 vCPUs (AMD EPYC 9R45, Intel Xeon).", "HSE06 elastic band in our DFT code (256 atoms): 2,577 s on 16 vCPUs (Intel Xeon).", "HSE06 single point with a search for lower states in our DFT code, 3 runs (256 atoms): 1,553 to 2,016 s each on 16 vCPUs (AMD EPYC, Intel Xeon).", "HISS single point with a search for lower states in our DFT code, 3 runs (256 atoms): 766 to 1,352 s each on 16 vCPUs (Intel Xeon).", "HISS single point with a search for lower states in our DFT code (256 atoms): 45 s on one H200.", "r²SCAN displacements of hydrogen in our DFT code, 3 runs (256 atoms): 179 to 205 s each on 16 vCPUs (Intel Xeon, Intel Xeon 6975P-C)."]}